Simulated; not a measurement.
{"step": "Ru(acac)2(CO)2* → Ru(acac)(CO)2* + acac*", "covered_by": "C2H5*, 7 in the cell, or 4.3 a nm²", "abbreviations": {"acac": "acetylacetonate, C5H7O2"}, "face": "RuAl(100)", "about": "Part of a network of reactions for the thermal atomic layer deposition of RuAl on itself. The slab was cut from the crystal at rev-vdW-DF2's lattice (a = 2.993 Å), and is 8.8 Å thick, with its lowest 57% of atoms held and Al outermost. In rev-vdW-DF2 it had the lowest surface energy of 8 endings of 5 low-index faces that aren't polar, each in its smallest cell, at chemical potentials midway between those of the film's equilibria with its two neighbouring solids. In rev-vdW-DF2's tests of this slab with Cl, CO and an adatom, a finer k-mesh than the energies' moved an energy of adsorption by up to 0.02 eV (0.9%), a wider cell (where the site was the same) by 0.02 eV (0.9%), and more held layers by 0.02 eV (1.2%), where the percentages are of those energies' mean size.", "method": "Plane-wave PAW DFT in our DFT code. rev-vdW-DF2 made the structures and vibrations, from starts that learned potentials proposed, and r²SCAN+rVV10, optB88-vdW and RPBE are single points on those structures. optB88-vdW is close kin to rev-vdW-DF2, so their agreement shows little. RPBE has no dispersion, so it binds large fragments too weakly, to the slab and to each other. A star marks what is adsorbed. Energies are electronic, with no zero-point energy unless they say so. PET-MAD ran with D3 dispersion. The slab is Al72Ru54, with its lowest 72 atoms held, in a cell of 1.61 nm² by 32.5 Å, with a dipole correction. Its k-mesh is 2×2 shifted for structures and 3×3 for energies, which are extrapolated from a Gaussian smearing of 0.2 eV. Each energy had a search for lower electronic states. rev-vdW-DF2's also tested for a magnet, and the other methods have spin only where it found one. In a bond or a structure the slab's atoms are marked (s) and the layer's (l), and z is from the slab's highest atom under the layer alone. Atoms count as bonded within 1.22 times the sum of their covalent radii plus 0.1 Å, and hollows of different stacking aren't told apart. Wavenumbers are with the slab held still, so by the reduced mass the stretch of a bond to one of its atoms is too low, by up to about half where that atom is much the lighter. The layer is held still too, so the stretch of a heavy atom's bond to one of its light atoms can be several times too low. The layer's copies are spectators, and whatever the equation names is added to them. Every structure has that same count, which stay whole on the slab but are arranged anew, and its energy is taken against the layer alone, as its own search arranged it, which needn't be the lowest way. What is added can squeeze the spectators into the rest of a small cell, which can cost more than on a wide face at this coverage. Only a metal atom that is added, bare or in a complex, may bond to spectators, and not if one of its ligands is their like. Any other bond to one counts as another species, and so as another step. Whether such a layer would form, or last at a process's temperature, isn't tested here. Each reactant and product is at its lowest found, in a cell of its own with the whole layer. But Ru(acac)2(CO)2* was sought by landing the free molecule, so a lower form may lie behind a barrier. A path may pass through such a form, and the values still count from the given one.", "the_layer_alone_in_rev-vdW-DF2": {"copies_by_their_bonds": {"C to 1 Al": 7}}, "search": "The learned potential PET-MAD began 64 scans, tried tops in 208 further arrangements of the spectators, and refined the lowest. A further search put DFT's top on the clean face among the spectators. DFT tried only the lowest few paths, and a lower one may exist. Moves between sites, of the spectators too, are taken to be faster than the step.", "known_errors": ["Against 15 barriers of small molecules on Ru, Rh, Ir and NiAl, derived from measurements (three are those of functionals that match molecular beams, one of them RPBE), the mean absolute error was 0.41 eV (46% of the mean size) in rev-vdW-DF2, 0.50 (55%) in r²SCAN+rVV10, 0.35 (39%) in optB88-vdW and 0.16 (18%) in RPBE. On average rev-vdW-DF2 put the 7 from the gas 0.56 eV (77%) too low, the 5 splittings on the surface 0.29 eV (31%) too low and the 3 recombinations 0.28 eV (22%) too high. In rev-vdW-DF2, 29 differences between them of over 0.2 eV (0.87 on average) were 58% off, and 86% had the right sign. So rev-vdW-DF2 missed our pass mark (0.2 eV and 25%, with differences under 50% off and 85% right in sign). RPBE met it. Trends between faces are barely tested. No measured case had a halogen, a precursor or a large ligand, or was on Mo or a silicide.", "In all 26 whole reactions that were checked against tabulated enthalpies (of metal halides, carbonyls and RuO₄), all four methods put the way from the gaseous precursor to the film too far uphill, by a mean 1.6 to 1.9 eV a molecule (47% to 57% of the mean size). Their spread doesn't show this error, and how it's shared among the steps is unknown.", "That check is of clean faces. Among spectators only two values were checked, water's binding among O on Ru and CO's barrier to burning among O on Rh (with 0.44 of a layer, against the measured 0.5), and the mean absolute error was 0.18 eV (20% of the mean size) in rev-vdW-DF2, 0.33 (37%) in r²SCAN+rVV10, 0.18 (21%) in optB88-vdW and 0.27 (30%) in RPBE. These are too few for a pass.", "A lower arrangement may exist. A fragment that is no step's reactant has seldom had such a start.", "Of 161 random states and tops on covered faces, a search twice as long from another seed found one lower by over 0.1 eV for 29 (18%), by 1.12 eV at most, and only a higher one for 25. It found one for 1 of the 2 that had none.", "In 14 random cases with no spin in the narrower cells, VASP's r²SCAN+rVV10 gave the saddles' heights over their two ends within 0.008 eV of this program's on average (1.0% of their mean size), and 0.04 eV at worst."], "outcome": "On the lowest proposed path DFT couldn't converge this step's saddle, so the barrier is only an estimate, which may be too high or too low. The top is no stationary point: DFT relaxed it with its reacting coordinates held where PET-MAD's path was highest, and with springs on any other bond within the adsorbate that was about to part. Its distances from the slab were held too, as a first relaxation slid away from that point or was otherwise unsound. ", "top_above_the_reactants_eV": {"clean": {"rev-vdW-DF2": 0.81, "r²SCAN+rVV10": 0.92, "optB88-vdW": 0.78, "RPBE": 0.81}}, "top_above_the_free_molecule_eV": {"clean": {"rev-vdW-DF2": -3.7, "r²SCAN+rVV10": -3.53, "optB88-vdW": -4.08, "RPBE": -1.38}}, "in_rev-vdW-DF2": {"apart": {"Ru(acac)2(CO)2*": "O to 1 Al (×4); C to 1 Al"}, "at_the_top": {"bonds_to_the_slab_Å": {"O7–Al(s)": [1.76], "O15–Al(s)": [1.81]}, "own_bonds_Å": {"Ru1–C6": 2.33, "C2–C6": 1.5, "C6–O7": 1.34, "Ru1–C8": 2.34, "C6–C8": 1.46, "C8–C10": 1.4, "C10–C11": 1.5, "C10–O15": 1.31, "C16–C20": 1.51, "Ru1–O21": 2.11, "C20–O21": 1.28, "C20–C22": 1.4, "C22–C24": 1.41, "C24–C25": 1.51, "Ru1–O29": 2.18, "C24–O29": 1.28, "Ru1–C30": 1.84, "C30–O31": 1.17, "Ru1–C32": 1.84, "C32–O33": 1.17}, "bader_charge_e": -1.66, "bader_charges_e": {"Ru1": 0.97, "C2": 0.03, "C6": 0.57, "O7": -1.37, "C8": -0.14, "C10": 0.67, "C11": 0.02, "O15": -1.36, "C16": 0.02, "C20": 0.76, "O21": -1.13, "C22": -0.07, "C24": 0.78, "C25": 0.01, "O29": -1.12, "C30": 0.87, "O31": -1.13, "C32": 0.89, "O33": -1.14}, "work_function_eV": {"the_layer_alone": 4.21, "with_it": 4.47}, "wavenumbers_cm-1": "43i 9 28 43 43 51 59 69 75 87 93 95 107 115 137 142 153 162 181 197 210 215 227 231 250 260 283 325 358 379 404 411 417 448 465 471 503 512 519 541 556 578 587 625 639 651 656 769 771 860 909 923 929 950 985 997 1002 1006 1011 1013 1016 1137 1191 1217 1248 1274 1316 1341 1343 1346 1352 1362 1394 1404 1410 1418 1420 1421 1427 1450 1489 1512 1558 1893 1948 2608 2936 2947 2952 3001 3003 3009 3030 3046 3050 3051 3059 3092 3106", "to_the_nearest_spectators_Å": ["H4–H(l) 2.03", "H5–H(l) 2.11", "H13–H(l) 2.13"]}}, "notes": ["Ru(acac)2(CO)2* is bound differently on the clean face (O to 1 Al (×4); C to 1 Al), so the two faces' values are of unlike states.", "On the clean face, the saddle's mode hardly changes the reacting Ru–C distance, so it's mainly another motion, such as a turn, a slide or an approach to the slab.", "The two faces' tops are bound in unlike ways, so their difference includes a change of path.", "Where a top lies below the reactants or the products, the barrier is only the rise to the higher of those.", "In RPBE the reactant lies above the free molecule at this structure, so barriers and rates from that state mean little there."], "doubts": ["The barrier to getting through the layer from the gas has no estimate here, and may be what limits this step."], "run_times": ["a search for a fragment's layers with the learned potential PET-MAD (252 atoms): 12,454 s on 16 vCPUs (Intel Xeon).", "anneals by molecular dynamics, and relaxations with a learned potential, and not DFT (175 atoms): 81 s on one shared H100.", "relaxations with a learned potential, and not DFT (175 atoms): 2 s on one shared H100.", "rev-vdW-DF2 relaxation of a slab in our DFT code, 4 runs (175 atoms): 168 to 831 s each on 16 vCPUs (AMD EPYC, Intel Xeon).", "rev-vdW-DF2 single point on a slab in our DFT code, with a search for lower electronic states, 3 runs (175 atoms): 61 to 842 s each on 16 vCPUs (AMD EPYC, Intel Xeon).", "a search for a fragment's poses with the learned potential PET-MAD (159 atoms): 1,944 s on 16 vCPUs (AMD EPYC).", "a search for a step's saddles with the learned potential PET-MAD, 3 runs (159 to 208 atoms): 2,751 to 13,030 s each on 16 vCPUs (AMD EPYC, Intel Xeon).", "a search for a fragment's poses among spectators with the learned potential PET-MAD (208 atoms): 2,173 s on 16 vCPUs (Intel Xeon).", "rev-vdW-DF2 search for a saddle and its ends in our DFT code, with the learned potential PET-MAD choosing the steps, 3 runs (208 atoms): 518 to 8,494 s each on 16 vCPUs (AMD EPYC, Intel Xeon).", "r²SCAN+rVV10 single point on a slab in our DFT code, with a search for lower electronic states (175 atoms): 386 s on 16 vCPUs (AMD EPYC).", "optB88-vdW single point on a slab in our DFT code, with a search for lower electronic states (175 atoms): 154 s on 16 vCPUs (AMD EPYC).", "RPBE single point on a slab in our DFT code, with a search for lower electronic states (175 atoms): 101 s on 16 vCPUs (AMD EPYC).", "rev-vdW-DF2 relaxation of a held top in our DFT code, with the learned potential PET-MAD choosing the steps (208 atoms): 211 s on 16 vCPUs (AMD EPYC).", "rev-vdW-DF2 single point on a slab in our DFT code, with a search for lower electronic states (208 atoms): 255 s on 32 vCPUs (AMD EPYC).", "r²SCAN+rVV10 single point on a slab in our DFT code, with a search for lower electronic states (208 atoms): 384 s on 32 vCPUs (Intel Xeon).", "optB88-vdW single point on a slab in our DFT code, with a search for lower electronic states (208 atoms): 134 s on 32 vCPUs (Intel Xeon).", "RPBE single point on a slab in our DFT code, with a search for lower electronic states (208 atoms): 106 s on 32 vCPUs (Intel Xeon).", "rev-vdW-DF2 force constants of an adsorbate by finite differences in our DFT code, 6 runs (208 atoms): 1,280 to 3,940 s each on 16 vCPUs (AMD EPYC, Intel Xeon)."]}